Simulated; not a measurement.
{"series": "The residual resistivity of Ta (bcc) with Zn on sites of Ta", "what_changes": "their number", "about": "These values are gathered from the members' own records, and the series may have further members that aren't given here. A pair of members is compared in the methods that have both. The methods disagree on it if two put it in opposite orders, each by more than any stated margin, and it's otherwise too close to tell if one is within that margin. Signs are counted likewise. A percentage is null where the mean size is within the margin. Agreement between methods doesn't show that they're right.", "quantities": [{"quantity": "the residual resistivity, in µΩ·cm", "methods_and_checks": ["The Kubo–Greenwood formula on plane-wave DFT in VASP, with our own extrapolation from an added scattering rate η to none, in three random supercells of about 200 sites, with their atoms at rest after relaxations by a learned potential and then PBEsol. The cells' scatter leaves a value unsure by several per cent or more, in all the methods alike, so close members' order is unsure. We didn't calculate whether a crystal would hold so much disorder. We compared about 680 of our results with about 3 defects for each 100 sites, in PBEsol, with the dilute limit by another method and program, which they needn't match exactly. In hosts with ample carriers, about 530 defects with no spin gave a median of 0.99 times that limit, with four fifths between 0.78 and 1.22 times, and all between 0.3 and 2.5. Another 70 weak scatterers, whose limit is under 5 µΩ·cm, gave 0.8 to 2.3 times, and 34 that were run with spin 0.2 to 1.9. In semimetals and other hosts with few carriers, 46 gave 0.1 to 3.3 times. That leaves out the cases that we call unresolved and ten whose guests lay in another place, and no larger amount was compared. The functionals share these errors, so their spread is no bound on them. This method narrowly passed its lab check on crystals. r²SCAN (or PBEsol, for three with moments) was off by a factor of 1.32 on average, where our limit for passing is 1.35, against the measured residual resistivities of 21 crystals with 2 to 26% of vacancies or solutes. It gave 0.6 to 1.3 times the measured value, but 3.5 times for one nitride whose perfect crystal is unstable. It put in the right order all ten pairs that differ only in amount, and whose measured values differ by over 20%. None had interstitials or exchanged atoms, and none was of NiAl, TiN, Ru, Mo, Rh or Ir."], "members": [{"member": "3.0 for each 100 of all its sites", "r²SCAN": 15.3, "PBEsol": 15.4, "LDA": 15.4}, {"member": "6.0 for each 100 of all its sites", "r²SCAN": 30.7, "PBEsol": 29.4, "LDA": 28.9}, {"member": "12.0 for each 100 of all its sites", "r²SCAN": 60.2, "PBEsol": 57.1, "LDA": 55.6}], "agreement": {"margin": 2.0, "all methods": {"on_each_member's_sign": {"agree": 3, "disagree": 0}, "on_each_pair's_order": {"agree": 3, "disagree": 0}}, "PBEsol against r²SCAN": {"on_each_member's_sign": {"agree": 3, "disagree": 0}, "on_each_pair's_order": {"agree": 3, "disagree": 0}, "mean_difference": -1.43, "mean_absolute_difference_as_percent_of_the_mean_size": 4.2, "mean_absolute_difference_in_changes_between_members_as_percent_of_their_mean_size": 7.1}, "LDA against r²SCAN": {"on_each_member's_sign": {"agree": 3, "disagree": 0}, "on_each_pair's_order": {"agree": 3, "disagree": 0}, "mean_difference": -2.1, "mean_absolute_difference_as_percent_of_the_mean_size": 6.1, "mean_absolute_difference_in_changes_between_members_as_percent_of_their_mean_size": 10.5}}}]}